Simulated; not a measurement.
{"formula": "NaMo3Se3", "space_group": "P6_3/m", "property": "Bader charges", "method": {"name": "r²SCAN, with Bader's analysis of the density", "program": "our DFT code", "known_error": "In our tests on over 100 crystals, our DFT code's and VASP's mean charges of an element differed by 0.01 e in the median, and by about 0.3 e at most, in perchlorates, where our DFT code's match a calculation with all the electrons."}, "notes": ["A Bader charge is not an oxidation state: in a salt it's usually smaller, and in an alloy it also counts how the atoms share the space.", "Our own script averages the atoms' charges, and gives any maximum of the density on a bond between two like atoms of a non-metal or metalloid to those atoms.", "Electrons between the atoms, as in an electride, count as an atom's unless the density has a maximum there."], "caution": "The crystal's structure or ground state is in some doubt; see the notes after the results.", "values": {"mean_charges_e": {"Na": 0.89, "Mo": 0.64, "Se": -0.93}, "mean_basin_volumes_Å3": {"Na": 10.6, "Mo": 14.6, "Se": 31.7}}, "structure": {"cell": {"a": 8.782, "c": 4.48}, "sites": [["Na", "2c", "1/3", "2/3", 0.25], ["Mo", "6h", 0.0452, 0.1913, 0.25], ["Se", "6h", 0.382, 0.2923, 0.25]], "relaxed_in": "r²SCAN", "starting_structure": "a calculated one from the Materials Project"}, "ground_state": {"method": "r²SCAN", "program": "our DFT code", "energy_above_hull_meV_per_atom": 0, "magnetic_order": "none"}, "notes_on_the_results": {"notes": ["The remaining notes are on the crystal's structure and ground state.", "The ground state's bands, in r²SCAN, touch or overlap only slightly, and that functional can close a real gap."]}, "run_times": {"this_property": ["Our DFT code, r²SCAN single point with Bader charges (14 atoms, 396 k-points): 14 s on 16 vCPUs (AMD EPYC)."]}}